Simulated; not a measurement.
{"formula": "C10H16Cl4Se", "space_group": "C2/c", "property": "relaxed structure and formation energy", "method": {"name": "r²SCAN+rVV10", "program": "dft", "known_error": "On molecular and organic crystals with hydrogen in our tests, none with a Hubbard U, it put 14 formation energies 0.1 eV per atom below their measured enthalpies, and made volumes 5% too small, on average. Its competing phases and elements may have used any of our builds. Put on one zero, their energies agreed within 0.13 meV per atom in nine of ten, but about one magnetic run in fifty ended in another state."}, "notes": ["The hull is built from a list of measured and predicted phases of these elements, in the same method. Most of those were relaxed by a learned potential and then loosely by DFT, which in a few left the potential's cell as it was.", "The formation energy leaves out zero-point energy, which matters with so much hydrogen.", "The cohesive energy is relative to free atoms, and not to free molecules.", "An organic compound can lie far above the hull and still keep, since its bonds change only over high barriers.", "The groups are judged by their atoms' distances, and leave out bonds to metals.", "A label such as C1 counts that element's sites, in the structure's order.", "Our list of phases has no other structure of this formula, so none was compared.", "In a crystal of molecules, the gap in r²SCAN+rVV10 was typically 35 to 45% narrower than by G₀W₀ in our tests."], "structure": {"cell": {"a": 20.424, "b": 5.931, "c": 14.697, "beta": 133.8}, "sites": [["C", "8f", 0.0558, 0.0413, 0.2063], ["C", "8f", 0.0918, 0.2547, 0.2886], ["C", "8f", 0.1048, 0.0374, 0.1606], ["C", "8f", 0.1502, 0.3748, 0.274], ["C", "8f", 0.1895, 0.1816, 0.2566], ["H", "8f", 0.0177, 0.0386, 0.3723], ["H", "8f", 0.0622, 0.1167, 0.0679], ["H", "8f", 0.0753, 0.1036, 0.7665], ["H", "8f", 0.1091, 0.4827, 0.1906], ["H", "8f", 0.1202, 0.1333, 0.6526], ["H", "8f", 0.1318, 0.2158, 0.3873], ["H", "8f", 0.2203, 0.2399, 0.2231], ["H", "8f", 0.2404, 0.0919, 0.3458], ["Se", "4e", 0, 0.4676, 0.25], ["Cl", "8f", 0.0745, 0.4827, 0.4661], ["Cl", "8f", 0.233, 0.4421, 0.905]], "relaxed_in": "r²SCAN+rVV10", "before_relaxation": {"source": "a measured one from the Crystallography Open Database", "space_group": "C2/c", "cell": {"a": 20.666, "b": 6.066, "c": 14.756, "beta": 133.69}, "sites": [["C", "8f", 0.0558, 0.0514, 0.2063], ["C", "8f", 0.0911, 0.2601, 0.2884], ["C", "8f", 0.1057, 0.045, 0.1631], ["C", "8f", 0.1482, 0.3787, 0.2729], ["C", "8f", 0.188, 0.1901, 0.2569], ["H", "8f", 0.0083, 0.0607, 0.3651], ["H", "8f", 0.0684, 0.1029, 0.0788], ["H", "8f", 0.0689, 0.0793, 0.7544], ["H", "8f", 0.1091, 0.4661, 0.1956], ["H", "8f", 0.1231, 0.1046, 0.6648], ["H", "8f", 0.1302, 0.2139, 0.376], ["H", "8f", 0.2125, 0.241, 0.2234], ["H", "8f", 0.2342, 0.1135, 0.3354], ["Se", "4e", 0, 0.4661, 0.25], ["Cl", "8f", 0.0742, 0.4785, 0.4636], ["Cl", "8f", 0.2296, 0.4434, 0.9023]]}}, "values": {"formation_energy_eV_per_atom": -0.203, "energy_above_hull_meV_per_atom": 85, "cohesive_energy_eV_per_atom": 4.15, "band_gap_eV": 3.86, "gap_is_direct": false, "least_direct_gap_eV": 3.88, "density_g_per_cm3": 1.85, "volume_Å3_per_atom": 10.36, "magnetic_order": "none", "covalent_groups_of_non_metals_per_formula_unit": {"C10H16Cl4Se": 1}, "dimensions_of_bonding": 0, "is_polar": false, "nearest_neighbours_Å": {"C–H": 1.09, "C–Cl": 1.8, "C–Se": 1.99, "Se–Cl": 2.39}, "neighbours": {"C1, C3 and C5": "2 H at 1.09 Å (108 to 109° apart) and 2 C at 1.52 to 1.54 Å (C–C–C 101 to 105°)", "C2": "1 H at 1.09 Å, 2 C at 1.53 and 1.54 Å (C–C–C 106°) and 1 Se at 1.99 Å", "C4": "1 H at 1.09 Å, 2 C at 1.52 and 1.53 Å (C–C–C 103°) and 1 Cl at 1.80 Å", "H1, H2, H3, H4, H5, H6, H7 and H8": "1 C at 1.09 Å", "Se": "2 C at 1.99 Å (101° apart) and 2 Cl at 2.39 Å", "Cl1": "1 Se at 2.39 Å", "Cl2": "1 C at 1.80 Å"}, "lowest_mixture_of_other_formulas": [{"formula": "CH4", "space_group": "I-43m", "share_of_atoms": 0.484, "formation_energy_eV_per_atom": -0.258, "structure_is_from": "the Materials Project"}, {"formula": "HCl", "space_group": "Cmc2_1", "share_of_atoms": 0.258, "formation_energy_eV_per_atom": -0.632, "structure_is_from": "the Materials Project"}, {"formula": "C", "share_of_atoms": 0.226}, {"formula": "Se", "share_of_atoms": 0.032}], "energy_above_that_mixture_meV_per_atom": 85}, "measured": ["Measured at 100 K: a = 20.666 Å, b = 6.066 Å, c = 14.756 Å and β = 133.69° (Potapov et al., Molecules (Basel, Switzerland), 2020; COD 1557241). The relaxed volume is 3.9% smaller. In the measured cell, the relaxed fractional coordinates put every atom but H within 0.07 Å of its measured place, and every H within 0.23 Å. A measured place of H is often rough, above all where it was found with X-rays, which hardly see H and put it too near the atom that it is bonded to."], "notes_on_the_results": {"notes": ["DFT reaches this structure both by itself and after a learned potential has taken the relaxation's first steps. No distortion of lower symmetry was looked for, except any that an order of spins or orbitals brings, so the crystal may be unstable against one.", "The strongest bonds, judged by their lengths, form separate C₁₀H₁₆SeCl₄ groups, and the shortest contact between those is H–H at 2.31 Å. Between atoms other than H it is Cl–Cl at 3.29 Å.", "The formation energy is relative to graphite, H₂ molecules, trigonal Se and Cl₂ molecules.", "No moments survive from a start with parallel spins.", "The band gap is indirect, from Γ to the zone-boundary point k = (1, 0, 0). The least direct gap lies at Γ. Here k is in the reciprocal axes of the conventional cell."]}, "run_times": {"relaxation_and_ground_state": ["The learned potential PET-MAD, first guess at the structure, which DFT may not use (62 atoms): 34 s on 4 vCPUs (AMD EPYC).", "r²SCAN+rVV10 single point, 2 runs (62 atoms, 24 k-points, spin-polarised): 14 to 15 s each on 16 vCPUs (AMD EPYC).", "r²SCAN+rVV10 relaxation, 4 runs (62 atoms): from 9 s (16 k-points, 8 steps) to 23 s (24 k-points, 10 steps) on 16 vCPUs (AMD EPYC), summing to 57 s.", "r²SCAN+rVV10 single point with band energies, 2 runs (62 atoms, 24 k-points): 20 s (bands at 32 k-points) and 44 s (bands at 60 k-points) on 16 vCPUs (AMD EPYC).", "Together these used 42 vCPU-minutes."]}}